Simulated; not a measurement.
{"formula": "Cu2Mn3Sn(PO4)6", "space_group": "P1", "property": "Mössbauer parameters", "of": {"nucleus": "119Sn"}, "method": {"name": "r²SCAN", "program": "dft", "known_error": "In our tests its isomer shifts missed 27 measured ones by 0.12 mm/s on average, and its splittings were typically a quarter off, and too large for tin(II)."}, "notes": ["The parameters are for atoms at rest. Velocities are for the γ ray of 23.87 keV. They are calculated without the U, on the structure and in the magnetic order that r²SCAN+U gave. The splitting has the sign of eQVzz, for the excited level's tabulated quadrupole moment Q of −132 mb (Stone, IAEA, INDC(NDS)-0833, 2021).", "The hyperfine field rests on the calculated magnetic order, leaves out its orbital and dipolar parts, and isn't given as a value. At Sb in Pd₂MnSb it was 15% too large (Phys. Rev. C 13, OSTI 7362589).", "The isomer shift is against CaSnO₃ or SnO₂, from the density at the nucleus by a straight line that is fitted to the measured shifts of 27 sites. How well it ranks similar crystals hasn't been tested.", "Spin–orbit coupling is left out, which can move the gradients at and beside Sn. In our tests it moved some heavy elements' by next to nothing, and Bi's in Bi₂Se₃ by over half.", "The gradients are those of the magnetic state, whose order, uneven filling of the orbitals or slight distortion can give a site a gradient or an asymmetry that the structure's symmetry forbids.", "The remaining notes are on the crystal's structure and ground state.", "In our tests on ten oxides and oxychlorides of divalent Cu, the gap in r²SCAN with a U missed measured ones by 0.4 eV on average, and was from 1.0 too narrow to 0.4 too wide.", "r²SCAN+U can choose the wrong magnetic order, or give one to a crystal that really has none.", "Where Cu is beyond divalent, the gap and the moments can be false: r²SCAN with a U gave both to LaCuO₃, whose films are paramagnetic metals (Wang et al., arXiv:2504.07369, 2025).", "With a U, an order of the d orbitals can distort a crystal far more than it really does."], "caution": "The crystal's structure or ground state is in some doubt; see the notes after the results.", "values": {"sites": {"Sn": {"isomer_shift_mm_per_s": -0.21, "quadrupole_splitting_mm_per_s": 0.74, "Vzz_1e21_V_per_m2": -8.62, "asymmetry": 0.46, "Vzz_axis": "towards a neighbouring O", "contact_hyperfine_field_T": null}}}, "structure": {"cell": {"a": 8.266, "b": 8.284, "c": 8.558, "alpha": 93.32, "beta": 116.71, "gamma": 118.34}, "sites": [["Cu", "1a", 0, 0, 0], ["Cu", "1a", 0.0134, 0.5003, 0.5169], ["Mn", "1a", 0.2999, 0.3633, 0.6701], ["Mn", "1a", 0.2998, 0.8699, 0.168], ["Mn", "1a", 0.719, 0.1448, 0.8676], ["Sn", "1a", 0.7191, 0.6432, 0.3679], ["P", "1a", 0.1955, 0.4611, 0.2535], ["P", "1a", 0.2349, 0.956, 0.493], ["P", "1a", 0.4855, 0.2455, 0.0492], ["P", "1a", 0.5289, 0.7624, 0.9808], ["P", "1a", 0.789, 0.5427, 0.7605], ["P", "1a", 0.8034, 0.0678, 0.5587], ["O", "1a", 0.0202, 0.2599, 0.0878], ["O", "1a", 0.0474, 0.7502, 0.4653], ["O", "1a", 0.1606, 0.4476, 0.4146], ["O", "1a", 0.1775, 0.6204, 0.1893], ["O", "1a", 0.2038, 0.9496, 0.3017], ["O", "1a", 0.2081, 0.1125, 0.5503], ["O", "1a", 0.3066, 0.0829, 0.0725], ["O", "1a", 0.3541, 0.5996, 0.7903], ["O", "1a", 0.3751, 0.3228, 0.9182], ["O", "1a", 0.4122, 0.8269, 0.0331], ["O", "1a", 0.4139, 0.4893, 0.3101], ["O", "1a", 0.4464, 0.9811, 0.6425], ["O", "1a", 0.5612, 0.4965, 0.6759], ["O", "1a", 0.5934, 0.1704, 0.9902], ["O", "1a", 0.5979, 0.0393, 0.41], ["O", "1a", 0.6672, 0.7141, 0.1344], ["O", "1a", 0.6772, 0.4006, 0.2456], ["O", "1a", 0.7031, 0.9265, 0.9515], ["O", "1a", 0.8105, 0.3823, 0.8279], ["O", "1a", 0.8289, 0.9007, 0.5224], ["O", "1a", 0.8355, 0.0799, 0.7536], ["O", "1a", 0.8369, 0.5522, 0.6012], ["O", "1a", 0.9537, 0.7414, 0.9187], ["O", "1a", 0.9949, 0.2658, 0.5861]], "relaxed_in": "r²SCAN+U (U = 3 eV on Cu and 1.7 eV on Mn)", "starting_structure": "a calculated one from the Alexandria database"}, "ground_state": {"method": "r²SCAN+U", "program": "dft", "energy_above_hull_meV_per_atom": 58, "magnetic_order": "ferrimagnetic"}, "notes_on_the_results": {"notes": ["At Sn the calculation gives a contact hyperfine field of −0.5 T, counted as positive along the crystal's net spin moment.", "By Löwdin's projections, Sn's valence shell holds 0.76 s and 1.38 p electrons, of which the p orbital along the axis of Vzz holds 0.47 electrons, and the two across it 0.46 each on average. These counts move charge from anions to cations, so they compare only between sites with like neighbours, and to about 0.03 electron. In our tests an imbalance of under 0.2 electron followed the gradient poorly. In a few test crystals an s electron was worth about +3.6 mm/s of shift, and a p electron −0.4.", "The remaining notes are on the crystal's structure and ground state.", "The crystal's relaxation began in space group R3 with 36 atoms in the primitive cell, and didn't keep that symmetry.", "The electrons with a U may settle in several states, and this is the lowest that a search found in this cell."]}, "run_times": {"this_property": ["r²SCAN single point, 3 runs (36 atoms, spin-polarised): from 58 s (3×3×3 k-mesh) to 4.7 min (5×5×5 k-mesh) on 16 vCPUs (AMD EPYC), summing to 9.7 min.", "r²SCAN single point with electric field gradients (36 atoms, 5×5×5 k-mesh, spin-polarised): 3.1 min on 16 vCPUs (AMD EPYC).", "Together these used 3.4 vCPU-hours."]}}